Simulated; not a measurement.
{"material": "amorphous ZrSiO₄", "defect": "V in place of Zr", "method": "These results are calculated by density functional theory, in the hybrid HSE06 unless a key names another functional. The film is modelled by 6 periodic cells, with no surface, which were chosen from 8 for a low energy, a wide gap and few dangling bonds. First the learned potential PET-MAD-S 1.6 quenched them from the melt at about 70 K/ps, with springs to keep hot anions from pairing. r²SCAN then aged each by keeping whichever of over 100 local disturbances lowered it, and r²SCAN+rVV10 relaxed it to zero stress. Plain r²SCAN then relaxed its atoms once more. Each site is a random Zr atom of a cell. The film only relaxes about the defect, and isn't melted or annealed with it, so an impurity that was there during growth may be bonded otherwise. Our plane-wave PAW DFT code relaxed each charge at fixed volume and spin, first in r²SCAN (500 eV) from distorted starts and from the neighbouring charges' structures, and then in HSE06 (450 eV) from the best of those, at Γ. Spin–orbit coupling and zero-point motion are left out. Charged cells have Kumagai and Oba's correction, and vertical levels that of Gake et al., both in our own code, with the film's dielectric constants from perturbation theory in r²SCAN, at Γ in one to three of its cells.", "known_error": "In our tests, mostly on vacancies, H and main-group guests in oxides and nitrides, a site's thermodynamic level in HSE06 moved by 0.05 eV in VASP at the same structures (root mean square), by 0.2 in a cell four times as large, and by 0.2 with 60% more starts, which moved a mean of six sites by 0.1. Most hardly moved, and a few by 1 eV or more. Those starts moved HSE06's vertical levels by 0.4 eV, and formation energies in both HSE06 and r²SCAN by 0.2, apart from two sites in Si₃N₄. Where we compared them, HSE06's gaps of such cells lay from about 1.5 eV under measured ones (SiO₂ and AlN) to about 1 over (Nb₂O₅), so whether a level near an edge is in a real film's gap isn't settled.", "check_against_measurements": "In HSE06, eleven vertical levels in amorphous oxides were 0.9 eV from measured absorption, photoemission and detrapping energies (root mean square), which misses our bar of 0.6, though an absorption also has the attraction that these leave out. The error in a change was 1.2 eV, against 2.1 for predicting none. HSE06's thermodynamic levels in two silicate glasses failed against redox potentials in melts: under 80% of pairs were in order, and changes were worse than predicting none. A melt compensates each charge and these cells don't, and the errors follow the defect's charge, by about 1 eV for each unit.", "definitions": "A level is the Fermi level at which two relaxed charges are equal in energy, whatever barrier lies between them. A vertical level keeps the atoms of its first charge, and has no attraction between electron and hole. Each method's edges are its own highest filled and lowest empty levels of the same cell with nothing added. They can be tail states, and they and the film's own traps can lie on the miscoordinated atoms that a fast quench leaves. U is the level at which a charge gains an electron less that at which it loses one. It is given only at sites where every carrier is on or beside the defect, and the spin on the V changes in both steps with no bond between anions made or broken, so its mean needn't be the difference of the mean levels. A carrier counts as spread if under about half of it lies in a sphere of 15 atoms' volume. So small a cell can't hold a shallow, hydrogen-like state. A state with no unpaired electron is spin-restricted. Each method has its own state of each charge, which is the lowest that it found, except that one with a spread carrier has to be 0.7 eV lower to count, and one with a carrier trapped elsewhere 0.5 eV. Charges that weren't tried can be lower, as the film itself can trap further carriers. A bond is any contact within 0.45 Å of the covalent radii's sum that no third atom bridges at over 80°. Formation energies have the Fermi level at the method's own valence edge, and exchange atoms with bcc V and ω-Zr. They leave out what the glass itself gained, where undoing the defect shows a gain. If the V held all the change, its formal valence would be the charge plus 4. An atom's spin or share is that in its Voronoi cell.", "charges_tried": ["+1", "0", "−1", "−2"], "site": "6 of 6", "place_angstrom": [0.52, 5.55, 8.96], "bonds_of_the_Zr_that_was_there_in_r2scan": "O at 1.96, O at 1.99, O at 2.14, O at 2.15, O at 2.16, O at 2.22 Å", "the_host_cells_atoms_by_number_of_bonds_in_r2scan": {"O": {"2": 35, "3": 34, "4": 3}, "Si": {"4": 18}, "Zr": {"5": 2, "6": 10, "7": 6}}, "structure_before_relaxing_made_from_the_r2scan_host": {"lattice_angstrom": [[11.493, 0.127, -0.229], [0.129, 11.53, 0.532], [-0.223, 0.533, 11.874]], "positions_angstrom": {"O1": [0.69, 11.19, 5.48], "O2": [3.76, 3.92, 1.26], "O3": [10.2, 10.14, 3.83], "O4": [6.95, 8.45, 7.84], "O5": [6.27, 6.02, 8.61], "O6": [3.19, 11.39, 8.85], "O7": [3.93, 5.15, 7.48], "O8": [8.71, 8.94, 1.39], "O9": [8.44, 11.08, 5.5], "O10": [2.68, 10.1, 6.4], "O11": [10.08, 3.16, 7.82], "O12": [5.23, 7.72, 4.8], "O13": [10.98, 7.57, 9.25], "O14": [10.46, 5.07, 10.06], "O15": [11.54, 8.64, 5.4], "O16": [4.95, 1.86, 7.53], "O17": [3.82, 9.1, 10.24], "O18": [7.54, 11.36, 7.92], "O19": [10.24, 3.72, 0.63], "O20": [3.02, 7.05, 5.9], "O21": [3.48, 1.28, 5.2], "O22": [6.88, 4.84, 4.14], "O23": [6.75, 7.47, 2.42], "O24": [1.28, 9.05, 11.17], "O25": [6.57, 9.98, 9.75], "O26": [8.97, 4.36, 5.8], "O27": [11.13, 8.78, 13.45], "O28": [5.29, 3.03, 3.14], "O29": [2.55, 6.64, 0.9], "O30": [4.29, 5.33, 4.16], "O31": [8.18, 4.93, 10.75], "O32": [4.55, 6.66, 10.72], "O33": [1.39, 9.73, 3.57], "O34": [9.21, 3.63, 3.26], "O35": [4.28, 10.37, 4.34], "O36": [6.21, 10.03, 1.52], "O37": [0.1, 1.9, 9.8], "O38": [2.37, 0.59, 2.05], "O39": [9.17, 9.41, 8.63], "O40": [11.55, 9.71, 7.76], "O41": [2.96, 7.49, 3.36], "O42": [4.43, 7.83, 7.79], "O43": [8.82, 8.46, 5.57], "O44": [0.95, 11.07, 9.72], "O45": [5.23, 10.45, 7.42], "O46": [7.61, 9.39, 3.67], "O47": [5.19, 3.4, 5.66], "O48": [7.07, 6.38, 6.16], "O49": [8.57, 1.82, 6.14], "O50": [11.35, 6.31, 6.96], "O51": [7.18, 7.32, 10.57], "O52": [2.22, 6.84, 8.62], "O53": [2.78, 11.99, 0.08], "O54": [0.15, 0.36, 0.32], "O55": [9.56, 6.41, 0.81], "O56": [5.38, 3.83, 9.91], "O57": [4.55, 0.02, 10.54], "O58": [10.07, 11.45, 10.59], "O59": [1.4, 2.62, 0.62], "O60": [7.43, 3.57, 7.74], "O61": [6.29, 3.94, 0.83], "O62": [5.07, 1.53, 1.05], "O63": [3.18, 9.65, 1.08], "O64": [9.4, 2.46, 10.74], "O65": [1.08, 3.78, 8.33], "O66": [8.83, 6.71, 8.18], "O67": [0.55, 1.43, 7.18], "O68": [9.76, 8.74, 11.14], "O69": [8.99, 6.11, 3.79], "O70": [1.56, 5.66, 10.85], "O71": [0.67, 4.98, 2.42], "O72": [6.17, 1.0, 5.34], "Si73": [4.84, 1.78, 5.86], "Si74": [0.12, 2.5, 8.3], "Si75": [5.39, 4.18, 4.24], "Si76": [7.24, 8.97, 2.07], "Si77": [8.52, 4.61, 4.3], "Si78": [9.54, 4.05, 10.99], "Si79": [10.55, 1.3, 10.58], "Si80": [7.65, 9.83, 8.53], "Si81": [5.1, 3.08, 1.51], "Si82": [3.36, 6.64, 7.47], "Si83": [7.32, 6.81, 7.65], "Si84": [8.76, 3.23, 6.93], "Si85": [0.22, 9.81, 4.7], "Si86": [9.93, 8.02, 0.87], "Si87": [7.61, 0.58, 5.95], "Si88": [3.86, 6.85, 4.49], "Si89": [8.87, 9.81, 4.64], "Si90": [1.6, 1.04, 0.66], "Zr91": [2.65, 11.39, 4.5], "Zr92": [10.99, 9.79, 9.79], "Zr93": [1.9, 8.35, 1.93], "Zr94": [1.38, 11.11, 7.67], "Zr95": [9.2, 6.89, 10.25], "Zr96": [5.49, 4.02, 8.0], "Zr97": [1.93, 4.5, 0.93], "Zr98": [2.58, 10.75, 10.82], "Zr99": [4.62, 11.22, 1.19], "Zr100": [10.51, 8.03, 7.04], "Zr101": [10.24, 4.96, 2.11], "Zr102": [5.49, 8.12, 9.6], "Zr103": [6.39, 4.79, -0.94], "Zr104": [2.58, 7.43, 10.82], "Zr105": [4.42, 9.31, 6.1], "Zr106": [7.33, 7.28, 4.37], "Zr107": [5.13, 11.56, 9.09], "V108": [0.52, 5.55, 8.96]}}, "gap_in_hse06_ev": 5.68, "gap_in_r2scan_ev": 4.44, "levels": [{"charges": "+1/0", "above_valence_edge_in_hse06_ev": 2.09, "below_conduction_edge_in_hse06_ev": 3.59, "above_valence_edge_in_r2scan_ev": 1.83}, {"charges": "0/−1", "above_valence_edge_in_hse06_ev": 3.78, "below_conduction_edge_in_hse06_ev": 1.89, "above_valence_edge_in_r2scan_ev": 3.32}, {"charges": "−1/−2", "above_valence_edge_in_hse06_ev": 5.66, "below_conduction_edge_in_hse06_ev": 0.02, "above_valence_edge_in_r2scan_ev": 4.77}], "vertical_levels": [{"from_charge": "+1", "to_charge": "0", "above_valence_edge_in_hse06_ev": 3.23, "below_conduction_edge_in_hse06_ev": 2.44}, {"from_charge": "0", "to_charge": "+1", "above_valence_edge_in_hse06_ev": 1.01, "below_conduction_edge_in_hse06_ev": 4.67}, {"from_charge": "0", "to_charge": "−1", "above_valence_edge_in_hse06_ev": 5.16, "below_conduction_edge_in_hse06_ev": 0.51}, {"from_charge": "−1", "to_charge": "0", "above_valence_edge_in_hse06_ev": 2.45, "below_conduction_edge_in_hse06_ev": 3.23}, {"from_charge": "−2", "to_charge": "−1", "above_valence_edge_in_hse06_ev": 4.42, "below_conduction_edge_in_hse06_ev": 1.26}], "u_by_charge_in_hse06_ev": {"0": 1.69, "−1": 1.87}, "states_in_hse06": [{"charge": "+1", "unpaired_electrons": 0, "lowest_of_the_charges_tried_at_fermi_levels": "below 2.09 eV", "formation_energy_in_r2scan_ev": 1.42, "correction_included_in_hse06_ev": 0.08, "bonds_of_the_added_V": "O at 1.67, O at 1.71, O at 1.92, O at 1.95, O at 2.02, O at 2.13 Å", "unpaired_electrons_tried_in_either_method": [0], "starts": {"HSE06": 1, "r²SCAN": 7}, "largest_force_ev_per_angstrom": 0.039, "relaxed_positions_of_atoms_that_moved_over_0.15_angstrom": {"O2": [3.62, 4.03, 1.15], "O3": [10.28, 10.04, 3.9], "O14": [10.44, 5.21, 9.75], "O15": [11.58, 8.61, 5.59], "O19": [10.77, 4.18, 0.37], "O26": [9.07, 4.25, 5.6], "O28": [5.18, 3.08, 3.03], "O31": [8.33, 5.1, 10.88], "O33": [1.44, 9.65, 3.72], "O34": [9.23, 3.76, 2.99], "O37": [0.13, 2.06, 9.85], "O38": [2.42, 0.45, 2.08], "O40": [11.39, 9.92, 7.78], "O42": [4.3, 7.75, 7.85], "O50": [11.34, 6.24, 7.24], "O52": [2.09, 6.69, 8.6], "O55": [9.53, 6.57, 0.82], "O56": [5.54, 3.81, 9.84], "O58": [10.06, 11.62, 10.56], "O59": [1.45, 2.55, 0.78], "O60": [7.48, 3.67, 7.62], "O61": [6.16, 4.01, 0.74], "O62": [4.92, 1.61, 0.95], "O64": [9.52, 2.67, 10.87], "O65": [0.93, 4.09, 8.54], "O67": [0.8, 1.67, 7.27], "O70": [1.35, 5.74, 10.78], "O71": [0.71, 5.12, 2.51], "Si74": [0.13, 2.64, 8.35], "Si77": [8.53, 4.61, 4.15], "Si78": [9.74, 4.26, 10.92], "Si81": [4.94, 3.16, 1.4], "Si85": [0.27, 9.75, 4.84], "Zr92": [10.98, 9.95, 9.82], "Zr95": [9.18, 7.05, 10.22], "Zr97": [1.73, 4.49, 0.88], "Zr100": [10.47, 8.16, 7.18], "Zr101": [10.31, 5.17, 2.06]}}, {"charge": "0", "unpaired_electrons": 1, "carriers": "on or beside the defect", "lowest_of_the_charges_tried_at_fermi_levels": "above 2.09 eV and below 3.78 eV", "formation_energy_in_r2scan_ev": 3.24, "bonds_of_the_added_V": "O at 1.71, O at 1.82, O at 1.96, O at 2.04, O at 2.06, O at 2.17 Å", "atoms_with_most_spin": [{"atom": "V108", "spin": 0.97}], "unpaired_electrons_tried_in_either_method": [1], "starts": {"HSE06": 1, "r²SCAN": 9}, "largest_force_ev_per_angstrom": 0.013, "relaxed_positions_of_atoms_that_moved_over_0.15_angstrom": {"O2": [3.61, 4.03, 1.16], "O14": [10.4, 5.18, 9.78], "O19": [10.72, 4.11, 0.4], "O26": [9.04, 4.24, 5.6], "O28": [5.17, 3.08, 3.03], "O31": [8.29, 5.06, 10.91], "O34": [9.19, 3.73, 3.0], "O37": [0.13, 2.05, 9.83], "O40": [11.44, 9.89, 7.77], "O50": [11.34, 6.29, 7.19], "O55": [9.54, 6.56, 0.82], "O56": [5.52, 3.81, 9.84], "O58": [10.06, 11.6, 10.55], "O59": [1.46, 2.55, 0.78], "O60": [7.48, 3.64, 7.62], "O61": [6.16, 4.0, 0.75], "O62": [4.93, 1.61, 0.96], "O64": [9.5, 2.63, 10.86], "O65": [1.05, 4.04, 8.46], "O67": [0.76, 1.62, 7.27], "O70": [1.33, 5.72, 10.81], "O71": [0.69, 5.12, 2.5], "Si74": [0.18, 2.69, 8.34], "Si77": [8.51, 4.6, 4.15], "Si78": [9.7, 4.22, 10.93], "Si81": [4.94, 3.16, 1.41], "Zr97": [1.72, 4.49, 0.87], "Zr100": [10.49, 8.12, 7.17], "Zr101": [10.29, 5.13, 2.05], "V108": [0.44, 5.69, 8.96]}}, {"charge": "−1", "unpaired_electrons": 2, "carriers": "on or beside the defect", "lowest_of_the_charges_tried_at_fermi_levels": "above 3.78 eV and below 5.66 eV", "formation_energy_in_r2scan_ev": 6.57, "correction_included_in_hse06_ev": 0.25, "bonds_of_the_added_V": "O at 1.87, O at 1.92, O at 2.04, O at 2.10, O at 2.12, O at 2.18 Å", "atoms_with_most_spin": [{"atom": "V108", "spin": 1.84}], "unpaired_electrons_tried_in_either_method": [0, 2], "starts": {"HSE06": 1, "r²SCAN": 14}, "largest_force_ev_per_angstrom": 0.026, "relaxed_positions_of_atoms_that_moved_over_0.15_angstrom": {"O65": [1.07, 3.95, 8.41], "O67": [0.67, 1.54, 7.25], "Si74": [0.17, 2.63, 8.34]}}, {"charge": "−2", "unpaired_electrons": 3, "carriers": "on or beside the defect", "lowest_of_the_charges_tried_at_fermi_levels": "above 5.66 eV", "formation_energy_in_r2scan_ev": 11.34, "correction_included_in_hse06_ev": 0.82, "bonds_of_the_added_V": "O at 2.01, O at 2.06, O at 2.12, O at 2.13, O at 2.18, O at 2.21 Å", "atoms_with_most_spin": [{"atom": "V108", "spin": 2.52}], "other_minima": [{"uncorrected_energy_over_this_in_hse06_ev": -0.23, "unpaired_electrons": 3, "carriers": "some trapped elsewhere in the film"}, {"uncorrected_energy_over_this_in_hse06_ev": -0.23, "unpaired_electrons": 1, "carriers": "some trapped elsewhere in the film"}], "unpaired_electrons_tried_in_either_method": [1, 3], "starts": {"HSE06": 3, "r²SCAN": 16}, "largest_force_ev_per_angstrom": 0.009, "relaxed_positions_of_atoms_that_moved_over_0.15_angstrom": {"O14": [10.44, 5.16, 10.21], "O19": [10.05, 3.67, 0.69], "O70": [1.63, 5.52, 10.89], "Si74": [0.2, 2.64, 8.34], "Zr104": [2.43, 7.34, 10.69], "V108": [0.55, 5.68, 9.06]}}]}